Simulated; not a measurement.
{"formula": "BaPd4P2", "space_group": "P4_2/mnm", "property": "optical response and colour of a metal", "method": {"name": "r²SCAN", "program": "dft", "known_error": "In our tests on 21 metals, its reflectance near 633 nm missed the measured one by 4 percentage points in the median, but by 19 to 28 in copper, TiN and AuAl₂, and in an earlier test by 38 in VN."}, "notes": ["The spectrum is that of independent particles, without local fields or spin–orbit coupling. The free electrons' damping isn't calculated, but taken as 0.1 eV. The transitions between bands are smeared by 0.1 eV, and their lifetimes, which would smooth peaks and dips, are left out.", "A reflectance is a flat surface's at normal incidence, and the colour is that of its mirror reflection in daylight. They and ε are means over polarisations. The film is free-standing and has that mean ε, and the sunlight is AM1.5G. The sphere is far smaller than the wavelength, and a value for a range is a mean over photon energy. The dip is the lowest clear local minimum from 390 to 750 nm, and its place is only rough.", "The lowest plasmon is taken as the first energy at which ε₁ rises through zero with an ε₂ under 2, or under 5 if that zero is sharp. The strongest peak of energy loss can lie far higher. Over 8 eV ε₁ often grazes zero, so the plasmon can be many eV wide, and another zero could have counted. Its energy hasn't been tested against measurement."], "caution": "The crystal's structure or ground state is in some doubt; see the notes after the results.", "values": {"unscreened_plasma_energy_of_free_electrons_eV": 3.8, "least_unscreened_plasma_energy_over_polarisations_eV": 3.46, "polarisation_of_plasmon_and_onset": "along c", "lowest_plasmon_eV": 16.7, "interband_onset_eV": null, "reflectance_percent": {"450 nm": 40, "550 nm": 44, "633 nm": 46, "650 nm": 47}, "permittivity_at_633_nm": {"ε1": -0.93, "ε2": 11}, "dip_in_reflectance": {"wavelength_nm": 460, "reflectance_percent": 40}, "interband_ε2": {"0.5 eV": 38, "0.75 eV": 42, "1 eV": 30, "1.25 eV": 28, "1.5 eV": 16, "2 eV": 11, "3 eV": 11, "5 eV": 6.3}, "plasmonic_quality_−ε1/ε2_at_633_nm": 0.08, "colour_CIELAB": {"L*": 72, "a*": 1, "b*": 4, "C*": 4}, "sunlight_absorbed_by_an_opaque_piece_percent": 46, "daylight_through_a_10_nm_film_percent": 37, "width_of_hyperbolic_range_eV": 0.0, "absorption_of_a_small_sphere_in_water_um2_per_um3": {"400 to 700 nm": 19, "700 to 1350 nm": 7.7}, "mean_interband_ε2_from_800_to_2500_nm": 31}, "structure": {"cell": {"a": 8.271, "c": 3.63}, "sites": [["Ba", "2a", 0, 0, 0], ["Pd", "8i", 0.158, 0.598, 0], ["P", "4f", 0.2761, 0.2761, 0]], "relaxed_in": "r²SCAN", "starting_structure": "a guess, made by putting other elements into a known structure and scaling its cell"}, "ground_state": {"method": "r²SCAN", "program": "dft", "energy_above_hull_meV_per_atom": 70, "magnetic_order": "none"}, "notes_on_the_results": {"notes": ["The free electrons' plasma energy is 3.80 eV (3.5 across c and 4.4 along c). The plasmon is given for light polarised along c, where the crystal conducts best. That polarisation's ε₁ first rises through zero at 0.75 eV, but with an ε₂ of 43 that is too damped to count as a plasmon. The lowest zero that is sharp, or has little loss, is the plasmon at 16.70 eV.", "For light polarised along c, the ε₂ of the transitions between bands is already over 1 at 0.3 eV, the lowest energy that is looked at, so no onset is given. A clear window, in which it stays under 1 just above the plasmon, is looked for only where the plasmon lies under 5 eV.", "At 633 nm, by axis, ε is 3.1 + 10i across c and −9.1 + 14i along c. Depending on the polarisation, it reflects 38% across c and 64% along c, a contrast of 26 points.", "The absorption of a small sphere of it in water has no strong, clear peak between 0.5 and 5 eV, but rises to 59 μm² per μm³ by 5 eV. The sphere's plasmon needs ε₁ near −3.5 and a small ε₂.", "From 6.42 eV to 8 eV, the highest that is looked at, ε₁ is negative for one polarisation and positive for another, and that is the widest of several such stretches. But to count as hyperbolic it has to be larger in size than ε₂ in both, and no such range is 0.05 eV wide. Within that stretch it comes nearest at 7.11 eV, where ε is 0.98 + 5.0i across c and −1.0 + 5.3i along c.", "The remaining notes are on the crystal's structure and ground state.", "Another structure of this formula, one from Alexandria in space group Cmmm, lies 36 meV per atom below the crystal."]}, "run_times": {"this_property": ["r²SCAN single point with independent-particle optics (14 atoms, 252 k-points, 63-point k-mesh for the optics, 217 bands, k·p interpolation between the k-points): 3.8 min on 4 vCPUs (Intel Xeon)."]}}